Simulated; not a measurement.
{"formula": "La2Pd4Pt2Si", "space_group": "I4/mmm", "property": "optical response and colour of a metal", "method": {"name": "r²SCAN", "program": "dft", "known_error": "In our tests on 21 metals, its reflectance near 633 nm missed the measured one by 4 percentage points in the median, but by 19 to 28 in copper, TiN and AuAl₂, and in an earlier test by 38 in VN."}, "notes": ["The spectrum is that of independent particles, without local fields or spin–orbit coupling. The free electrons' damping isn't calculated, but taken as 0.1 eV. The transitions between bands are smeared by 0.1 eV, and their lifetimes, which would smooth peaks and dips, are left out.", "A reflectance is a flat surface's at normal incidence, and the colour is that of its mirror reflection in daylight. They and ε are means over polarisations. The film is free-standing and has that mean ε, and the sunlight is AM1.5G. The sphere is far smaller than the wavelength, and a value for a range is a mean over photon energy.", "r²SCAN misplaces the f levels of La, so the transitions from or to them are unreliable.", "The lowest plasmon is taken as the first energy at which ε₁ rises through zero with an ε₂ under 2, or under 5 if that zero is sharp. The strongest peak of energy loss can lie far higher. Over 8 eV ε₁ often grazes zero, so the plasmon can be many eV wide, and another zero could have counted. Its energy hasn't been tested against measurement."], "values": {"unscreened_plasma_energy_of_free_electrons_eV": 2.65, "least_unscreened_plasma_energy_over_polarisations_eV": 2.27, "polarisation_of_plasmon_and_onset": "along c", "lowest_plasmon_eV": 11.28, "interband_onset_eV": null, "reflectance_percent": {"450 nm": 45, "550 nm": 46, "633 nm": 52, "650 nm": 53}, "permittivity_at_633_nm": {"ε1": -0.72, "ε2": 16}, "interband_ε2": {"0.5 eV": 88, "0.75 eV": 45, "1 eV": 33, "1.25 eV": 29, "1.5 eV": 25, "2 eV": 16, "3 eV": 14, "5 eV": 7.3}, "plasmonic_quality_−ε1/ε2_at_633_nm": 0.04, "colour_CIELAB": {"L*": 75, "a*": 3, "b*": 2, "C*": 4}, "sunlight_absorbed_by_an_opaque_piece_percent": 45, "daylight_through_a_10_nm_film_percent": 30, "width_of_hyperbolic_range_eV": 0.0, "absorption_of_a_small_sphere_in_water_um2_per_um3": {"400 to 700 nm": 16, "700 to 1350 nm": 5.5}, "mean_interband_ε2_from_800_to_2500_nm": 40}, "structure": {"cell": {"a": 6.218, "c": 8.792}, "sites": [["La", "4d", 0, 0.5, 0.25], ["Pd", "8h", 0.2736, 0.2736, 0], ["Pt", "4e", 0, 0, 0.2669], ["Si", "2a", 0, 0, 0]], "relaxed_in": "r²SCAN", "starting_structure": "a calculated one from the Alexandria database"}, "ground_state": {"method": "r²SCAN", "program": "dft", "energy_above_hull_meV_per_atom": 35, "magnetic_order": "none"}, "notes_on_the_results": {"notes": ["The free electrons' plasma energy is 2.65 eV (2.3 across c and 3.3 along c). The plasmon is given for light polarised along c, where the crystal conducts best. That polarisation's ε₁ first rises through zero at 0.86 eV, but with an ε₂ of 35 that is too damped to count as a plasmon. The lowest zero that is sharp, or has little loss, is the plasmon at 11.28 eV.", "Up to 8 eV, the mean ε₂ of the transitions between bands has a local peak of 9.4 at 5.4 eV. For light polarised along c, the ε₂ of the transitions between bands is already over 1 at 0.3 eV, the lowest energy that is looked at, so no onset is given. A clear window, in which it stays under 1 just above the plasmon, is looked for only where the plasmon lies under 5 eV.", "At 633 nm, by axis, ε is 2.7 + 16i across c and −7.5 + 16i along c. Depending on the polarisation, it reflects 48% across c and 61% along c, a contrast of 13 points.", "The absorption of a small sphere of it in water has no strong, clear peak between 0.5 and 5 eV, but rises to 69 μm² per μm³ by 5 eV. The sphere's plasmon needs ε₁ near −3.5 and a small ε₂.", "From 1.20 eV to 3.03 eV, ε₁ is negative for one polarisation and positive for another, and that is the widest of several such stretches. But to count as hyperbolic it has to be larger in size than ε₂ in both, and no such range is 0.05 eV wide. Within that stretch it comes nearest at 2.21 eV, where ε is 3.4 + 14i across c and −3.4 + 14i along c."]}, "run_times": {"this_property": ["r²SCAN single point with independent-particle optics (9 atoms, 7×7×7 k-mesh, 172 bands, k·p interpolation between the k-points): 1.9 min on 4 vCPUs (AMD EPYC)."]}}